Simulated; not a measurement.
{"series": "infrared bands: dissociative adsorption, as the reaction changes (crystal: Si₀.₂₅Ge₀.₇₅; face: (001)-2×1; cover of the other sites: H; at the two atoms of one dimer (bare Si and bare Si))", "what_changes": "the reaction", "about": "These values are gathered from the members' own records, and the series may have further members that aren't given here. A pair of members is compared in the methods that have both. The methods disagree on it if two put it in opposite orders, each by more than any stated margin, and it's otherwise too close to tell if one is within that margin. Signs are counted likewise. A percentage is null where the mean size is within the margin. Agreement between methods doesn't show that they're right.", "quantities": [{"quantity": "the harmonic wavenumber of the mean M–H stretch of MH₃, after the step, in cm⁻¹", "methods_and_checks": ["Plane-wave PAW DFT on slabs in VASP 6.6.1, with each method's force constants at its own minimum, for the atoms around the named group alone. In the quantity's name, M stands for an added group's central atom, A for one of the face's own atoms other than C, N, O or a chalcogen, and Hal for a halogen. A mean is over r²SCAN+rVV10's modes of that motion, by our code's assignment, whatever their phase or intensity, so neither it nor a highest mode need be where a member's band peaks. The other methods' modes are matched to those. Anharmonicity, which these values lack, lowers a stretch of H by about 4%, or more if it's hydrogen-bonded. Against 31 measured bands of groups on semiconductors, r²SCAN+rVV10's wavenumbers (with anharmonicity for stretches of H, and otherwise harmonic) are a median 0.6% off, or 12 cm⁻¹, with 12 too high. 30 are within 6%, and the worst is 7% off. Of 23 differences of 20 cm⁻¹ or more between like bands, 23 have the right sign, and their median error is 30%. That passed our marks, which were a median of 2.5%, nine in ten within 6%, four signs in five, and differences to 50%."], "members": [{"member": "Ge₂H₆(g) → GeH₃* + GeH₃*", "note": "Here it's the mean Ge–H stretch of GeH₃ on Si.", "r²SCAN+rVV10": 2130.0, "rev-vdW-DF2": 2053.0, "PBEsol": 2071.0}, {"member": "Si₂H₆(g) → SiH₃* + SiH₃*", "note": "Here it's the mean Si–H stretch of SiH₃ on Si.", "r²SCAN+rVV10": 2203.0, "rev-vdW-DF2": 2135.0, "PBEsol": 2135.0}], "agreement": {"margin": 10.0, "all methods": {"on_each_member's_sign": {"agree": 2, "disagree": 0}, "on_each_pair's_order": {"agree": 1, "disagree": 0}}, "rev-vdW-DF2 against r²SCAN+rVV10": {"on_each_member's_sign": {"agree": 2, "disagree": 0}, "on_each_pair's_order": {"agree": 1, "disagree": 0}, "mean_difference": -72.5, "mean_absolute_difference_as_percent_of_the_mean_size": 3.3, "mean_absolute_difference_in_changes_between_members_as_percent_of_their_mean_size": 12.3}, "PBEsol against r²SCAN+rVV10": {"on_each_member's_sign": {"agree": 2, "disagree": 0}, "on_each_pair's_order": {"agree": 1, "disagree": 0}, "mean_difference": -63.5, "mean_absolute_difference_as_percent_of_the_mean_size": 2.9, "mean_absolute_difference_in_changes_between_members_as_percent_of_their_mean_size": 12.3}}}, {"quantity": "the harmonic wavenumber of the mean umbrella of MH₃, after the step, in cm⁻¹", "methods_and_checks": ["Plane-wave PAW DFT on slabs in VASP 6.6.1, with each method's force constants at its own minimum, for the atoms around the named group alone. In the quantity's name, M stands for an added group's central atom, A for one of the face's own atoms other than C, N, O or a chalcogen, and Hal for a halogen. A mean is over r²SCAN+rVV10's modes of that motion, by our code's assignment, whatever their phase or intensity, so neither it nor a highest mode need be where a member's band peaks. The other methods' modes are matched to those. Anharmonicity, which these values lack, lowers a stretch of H by about 4%, or more if it's hydrogen-bonded. Against 31 measured bands of groups on semiconductors, r²SCAN+rVV10's wavenumbers (with anharmonicity for stretches of H, and otherwise harmonic) are a median 0.6% off, or 12 cm⁻¹, with 12 too high. 30 are within 6%, and the worst is 7% off. Of 23 differences of 20 cm⁻¹ or more between like bands, 23 have the right sign, and their median error is 30%. That passed our marks, which were a median of 2.5%, nine in ten within 6%, four signs in five, and differences to 50%."], "members": [{"member": "Ge₂H₆(g) → GeH₃* + GeH₃*", "note": "Here it's the mean umbrella of GeH₃ on Si.", "r²SCAN+rVV10": 773.0, "rev-vdW-DF2": 745.0, "PBEsol": 736.0}, {"member": "Si₂H₆(g) → SiH₃* + SiH₃*", "note": "Here it's the mean umbrella of SiH₃ on Si.", "r²SCAN+rVV10": 857.0, "rev-vdW-DF2": 829.0, "PBEsol": 804.0}], "agreement": {"margin": 10.0, "all methods": {"on_each_member's_sign": {"agree": 2, "disagree": 0}, "on_each_pair's_order": {"agree": 1, "disagree": 0}}, "rev-vdW-DF2 against r²SCAN+rVV10": {"on_each_member's_sign": {"agree": 2, "disagree": 0}, "on_each_pair's_order": {"agree": 1, "disagree": 0}, "mean_difference": -28.0, "mean_absolute_difference_as_percent_of_the_mean_size": 3.4, "mean_absolute_difference_in_changes_between_members_as_percent_of_their_mean_size": 0.0}, "PBEsol against r²SCAN+rVV10": {"on_each_member's_sign": {"agree": 2, "disagree": 0}, "on_each_pair's_order": {"agree": 1, "disagree": 0}, "mean_difference": -45.0, "mean_absolute_difference_as_percent_of_the_mean_size": 5.5, "mean_absolute_difference_in_changes_between_members_as_percent_of_their_mean_size": 19.0}}}, {"quantity": "the harmonic wavenumber of the highest heavy-atom stretch of MH₃, after the step, in cm⁻¹", "methods_and_checks": ["Plane-wave PAW DFT on slabs in VASP 6.6.1, with each method's force constants at its own minimum, for the atoms around the named group alone. In the quantity's name, M stands for an added group's central atom, A for one of the face's own atoms other than C, N, O or a chalcogen, and Hal for a halogen. A mean is over r²SCAN+rVV10's modes of that motion, by our code's assignment, whatever their phase or intensity, so neither it nor a highest mode need be where a member's band peaks. The other methods' modes are matched to those. Anharmonicity, which these values lack, lowers a stretch of H by about 4%, or more if it's hydrogen-bonded. Against 31 measured bands of groups on semiconductors, r²SCAN+rVV10's wavenumbers (with anharmonicity for stretches of H, and otherwise harmonic) are a median 0.6% off, or 12 cm⁻¹, with 12 too high. 30 are within 6%, and the worst is 7% off. Of 23 differences of 20 cm⁻¹ or more between like bands, 23 have the right sign, and their median error is 30%. That passed our marks, which were a median of 2.5%, nine in ten within 6%, four signs in five, and differences to 50%."], "members": [{"member": "Ge₂H₆(g) → GeH₃* + GeH₃*", "note": "Here it's the highest heavy-atom stretch of GeH₃ on Si.", "r²SCAN+rVV10": 414.0, "rev-vdW-DF2": 400.0, "PBEsol": 403.0}, {"member": "Si₂H₆(g) → SiH₃* + SiH₃*", "note": "Here it's the highest heavy-atom stretch of SiH₃ on Si.", "r²SCAN+rVV10": 466.0, "rev-vdW-DF2": 451.0, "PBEsol": 452.0}], "agreement": {"margin": 10.0, "all methods": {"on_each_member's_sign": {"agree": 2, "disagree": 0}, "on_each_pair's_order": {"agree": 1, "disagree": 0}}, "rev-vdW-DF2 against r²SCAN+rVV10": {"on_each_member's_sign": {"agree": 2, "disagree": 0}, "on_each_pair's_order": {"agree": 1, "disagree": 0}, "mean_difference": -14.5, "mean_absolute_difference_as_percent_of_the_mean_size": 3.3, "mean_absolute_difference_in_changes_between_members_as_percent_of_their_mean_size": 1.9}, "PBEsol against r²SCAN+rVV10": {"on_each_member's_sign": {"agree": 2, "disagree": 0}, "on_each_pair's_order": {"agree": 1, "disagree": 0}, "mean_difference": -12.5, "mean_absolute_difference_as_percent_of_the_mean_size": 2.8, "mean_absolute_difference_in_changes_between_members_as_percent_of_their_mean_size": 5.8}}}]}